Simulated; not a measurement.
{"formula": "YScCuGa", "space_group": "F-43m", "property": "Bader charges", "method": {"name": "r²SCAN, with Bader's analysis of the density", "program": "our DFT code", "known_error": "In our tests on over 100 crystals, our DFT code's and VASP's mean charges of an element differed by 0.01 e in the median, and by about 0.3 e at most, in perchlorates, where our DFT code's match a calculation with all the electrons."}, "notes": ["A Bader charge is not an oxidation state: in a salt it's usually smaller, and in an alloy it also counts how the atoms share the space.", "Our own script averages the atoms' charges, and gives any maximum of the density on a bond between two like atoms of a non-metal or metalloid to those atoms.", "Electrons between the atoms, as in an electride, count as an atom's unless the density has a maximum there."], "structure": {"cell": {"a": 6.834}, "sites": [["Y", "4a", 0, 0, 0], ["Sc", "4b", 0.5, 0.5, 0.5], ["Cu", "4c", 0.25, 0.25, 0.25], ["Ga", "4d", 0.75, 0.75, 0.75]], "relaxed_in": "r²SCAN", "starting_structure": "a calculated one from the Alexandria database"}, "values": {"mean_charges_e": {"Y": 1.53, "Sc": 1.47, "Cu": -1.26, "Ga": -1.74}, "mean_basin_volumes_Å3": {"Y": 16.0, "Sc": 12.7, "Cu": 23.1, "Ga": 28.0}}, "ground_state": {"method": "r²SCAN", "program": "our DFT code", "energy_above_hull_meV_per_atom": 61, "magnetic_order": "none"}, "run_times": {"this_property": ["Our DFT code, r²SCAN single point with Bader charges (4 atoms, 14×14×14 k-mesh): 14 s on 4 vCPUs (AMD EPYC)."]}}